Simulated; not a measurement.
{"formula": "KNaIn2Br8", "space_group": "I-4m2", "property": "band gap", "method": {"name": "HSE06, without phonons or spin–orbit coupling, but for the values that name the coupling", "program": "dft"}, "notes": ["The change that spin–orbit coupling makes to the gap is from HSE06 made self-consistent with it."], "structure": {"cell": {"a": 10.168, "c": 8.651}, "sites": [["K", "2a", 0, 0, 0], ["Na", "2c", 0, 0.5, 0.25], ["In", "2b", 0, 0, 0.5], ["In", "2d", 0, 0.5, 0.75], ["Br", "8i", 0.1955, 0, 0.6786], ["Br", "8i", 0.3129, 0, 0.0607]], "relaxed_in": "r²SCAN+rVV10", "starting_structure": "a calculated one from the Alexandria database"}, "values": {"band_gap_eV": 4.01, "gap_type": "direct", "valence_top_at": "Γ", "conduction_bottom_at": "Γ", "least_direct_gap_eV": 4.01, "band_gap_with_spin_orbit_eV": 3.89, "least_direct_gap_with_spin_orbit_eV": 3.89}, "ground_state": {"method": "r²SCAN+rVV10", "program": "dft", "energy_above_hull_meV_per_atom": 77, "band_gap_eV": 3.35, "magnetic_order": "none"}, "notes_on_the_results": {"on_the_method": {"known_error": "In our tests on ten ionic halides to which it gave 4 to 6 eV, HSE06 was 1.1 to 2.6 eV narrower than the measured band gap."}}, "run_times": {"this_property": ["HSE06 single point with band energies, 2 runs (12 atoms): 15 s (2×2×2 k-mesh, bands at 3 k-points) and 62 s (3×3×3 k-mesh, bands at 6 k-points) on 16 vCPUs (Intel Xeon).", "r²SCAN+SOC single point with band energies (12 atoms, 3×3×3 k-mesh, with a search for the band edges over many further k-points): 11 s on 16 vCPUs (Intel Xeon).", "HSE06+SOC single point (12 atoms, 2×2×2 k-mesh): 44 s on 16 vCPUs (Intel Xeon).", "r²SCAN single point, 2 runs (12 atoms): 10 s (3×3×3 k-mesh) and 12 s (5×5×5 k-mesh) on 4 vCPUs.", "r²SCAN single point with band energies, 2 runs (12 atoms, 3×3×3 k-mesh): 12 s (bands at 21 k-points) and 16 s (bands at 38 k-points) on 4 vCPUs (AMD EPYC).", "Together these used 39 vCPU-minutes."]}}